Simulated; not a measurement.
{"formula": "Au", "space_group": "Fm-3m", "property": "the elastic constants, and the bulk, shear and Young's moduli", "method": {"name": "small strains, starting from the crystal as relaxed in LAK", "program": "VASP 6.6.1", "run_in": "LAK", "as_run": ["VASP strained the relaxed crystal, in LAK."], "in_general": "The cell is strained slightly along each independent direction, its atoms are relaxed, and the elastic constants are read from the stresses, in the ground state's own method and magnetic order. The moduli are Hill's means for a dense polycrystal at 0 K. They say how a perfect crystal gives at first, and nothing of when it yields or breaks. Our DFT code, VASP or ABINIT gives the forces and stresses, and our own scripts fit the constants to them. Outside our DFT code they also relax the atoms, and they correct VASP's stress for its cutoff."}, "notes": ["VASP strained the relaxed crystal, in LAK."], "values": {"bulk_modulus_in_GPa": 98, "shear_modulus_in_GPa": 12, "Young's_modulus_in_GPa": 34}, "structure": {"cell": {"a": 4.254}, "sites": [["Au", "4a", 0, 0, 0]], "relaxed_in": "LAK", "starting_structure": "a measured one from the Crystallography Open Database"}, "notes_on_the_results": {"notes": ["Elastic constants in GPa (atoms relaxed under strains of about 2%): C₁₁ = 108, C₁₂ = 92.7, C₄₄ = 16.2.", "A polycrystal, by Hill's mean: bulk modulus 97.8 GPa, shear modulus 11.9 GPa, Young's modulus 34.4 GPa, Poisson's ratio 0.44."]}, "run_times": {"this_calculation": ["The learned potential PET-OMat, finite-difference Hessian to precondition DFT's relaxation, 2 runs (1 atom): 1 s each on 4 vCPUs (AMD EPYC).", "VASP, LAK relaxation in a fixed cell for the elastic constants, 2 runs (1 atom, 27×27×27 k-mesh, 1 step): 2.6 to 2.9 min each on 16 vCPUs (Intel Xeon).", "Together these used 87 vCPU-minutes."]}}